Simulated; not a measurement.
{"film": "amorphous In–Ga oxide (In:Ga = 2:1)", "defect": "an oxygen vacancy", "method": "Plane-wave PAW DFT in VASP 6.6.1, with the potentials In_d, Ga_d_GW, Zn, O and H, at 450 eV, in a periodic amorphous cell of about 72 metal atoms, made self-consistent at the one k-point (¼, ¼, ¼). Each run begins with a rough one in PBEsol, which in a charged cell gives a BRMIX warning, as it starts from neutral atoms. Every run is a single point at a structure that r²SCAN relaxed in our DFT code, in a cell that a learned potential had quenched. A defect's structure is a minimum from a search about one site. It needn't be the lowest there, nor its charge the stable one. The cell has one defect for about 100 O, and a uniform background cancels any charge. Its O are matched to the perfect film's by the least movement, which also names any vacant site, and a distance from the defect is from the nearest of that site and its H. r²SCAN and LAK are meta-GGAs, and HSE06 is a screened hybrid. A quadrupole coupling, as NMR sees it, is C_Q = eQV_zz/h, where V_zz is the largest principal value in size of the electric field gradient at the nucleus, with the atoms at rest and no spin. η is that tensor's asymmetry, from 0 to 1, and near 1 the sign of C_Q means little. Q is 2.85783 for ²H, −25.58 for ¹⁷O, 772 for ¹¹⁵In, 107 for ⁷¹Ga and 122 for ⁶⁷Zn, in mb (Pyykkö, Mol. Phys. 116, 1328, 2018), the last good to 8%. The cores are frozen, so their polarisation is left out. The atoms described are any H, any hydroxyl's O, the nearest metal to any H on metal and, where electrons are trapped, the nearby metal or pair of metals whose spheres gain most s electrons in r²SCAN. Beside an H, those must also match the metals that hold the electrons in our DFT code. If that leaves no O or no metal, the most changed one is added, which is that within 4 Å whose 1s level the defect moves most, up or down. In, Ga and Zn count as bonded to O within 2.65, 2.35 and 2.5 Å, and to H within 2.45, 2.2 and 2.25, and H to O within 1.3.", "film's_making": "The film is modelled by 8 cubic, periodic and stoichiometric cells of 180 atoms, with no surface and no hydrogen of their own. A learned potential cooled each from a melt, at 10 K/ps from 1,900 to 700 K, at no pressure. r²SCAN relaxed the cells to zero pressure, though a cube keeps a shear stress of about 1 GPa, and aged them: it put a vacancy (neutral, and +2) or a proton at each O, or a hydride beside each metal atom, relaxed, undid that and relaxed again, and kept any form that was over 0.04 eV lower with no O–O or metal–metal bond. A wider search can still find lower ones. A sputtered or ALD film isn't made so, and its structure may differ.", "known_errors": "Against PySCF's r²SCAN with all electrons in 11 small molecules, the gradients at In, Ga and Zn were on average 10 to 12% too small with the usual potentials, and 2 to 4% with semicore ones, which free the next s and p shells. With either they were about 4% too small at O, and 3% too large at H. In four cells of amorphous InGaZnO₄, semicore potentials raised In's by 10%, Ga's by 9% and Zn's by 4%. No value here is corrected for that. In five defects' cells with the usual potentials, a cutoff of 600 eV or four k-points moved an element's in r²SCAN by under 1% on average. No larger cell was tried, and no second code has repeated a film.", "lab_check": "Against seven measured couplings of Zn, Ga and O in crystalline oxides and hydroxides, r²SCAN's median miss was 20%, which misses our bar of 15%, LAK's 20% and HSE06's 18%. r²SCAN's were 20 to 26% too small at three Ga, 43% at the one Zn, and up to 17% too large at three O. With semicore potentials, which we tried afterwards, its median miss was 18%. We found none at In or H, or in a film.", "series": "Quadrupole couplings: oxygen vacancies in amorphous In–Ga oxide (In:Ga = 2:1)", "cell": {"name": "cell 4, site 85", "atoms_with_no_defect": "In48 Ga24 O108", "side_Å": 13.19, "film's_density_g/cm³": 6.44}, "charge": "0", "metals_about_the_vacant_site_in_the_perfect_film": "In2Ga2", "atoms_within_4_Å_of_the_defect_or_described_below,_by_their_numbers_in_this_cell,_xyz_in_Å": "the vacant site: 0.00 0.00 0.00; In 19: -1.41 1.05 0.42; Ga 50: -0.74 -1.35 -1.02; In 47: 1.30 -1.04 1.27; O 152: 0.27 0.14 -2.14; Ga 60: 1.37 1.38 -1.22; O 178: 2.32 0.02 -0.27; O 111: 0.62 -2.51 -0.15; O 116: -0.34 -1.61 2.33; O 123: 0.09 2.74 -0.97; O 89: -2.58 -0.65 -1.45; O 161: -2.00 -2.49 0.20; O 104: 1.74 0.73 2.61; O 87: -0.55 2.79 1.58; O 98: -3.13 0.07 1.39; O 150: -0.76 -2.54 -2.46; O 162: 2.50 2.60 0.16; Ga 53: -3.51 -1.28 0.22; Ga 62: 0.96 3.57 0.69; O 171: -2.78 2.56 -0.18; Ga 70: -0.33 0.67 -3.79; In 8: 3.51 1.19 1.27; In 46: -0.52 -3.58 1.60", "about_this_form": ["In r²SCAN this form's highest filled level lies 0.3 to 0.7 eV under the conduction edge. "], "nuclei": [{"nucleus": "¹⁷O of atom 89", "is": "the most changed O within 4 Å", "neighbours_(and_how_many_O_each_metal_has)": "Ga at 2.02 Å (5 O), Ga at 2.02 Å (5 O), In at 2.11 Å (5 O), In at 2.36 Å (6 O)", "from_the_defect_Å": 3.03, "in_the_perfect_film": "Ga at 1.98 Å (5 O), In at 2.08 Å (5 O), In at 2.16 Å (6 O)", "moved_from_there_Å": 0.78, "in_the_perfect_film_in_r²SCAN": {"C_Q_MHz": 4.47, "η": 0.77}, "C_Q_MHz": {"r²SCAN": -2.3, "LAK": -2.11, "HSE06": -2.43}, "η": {"r²SCAN": 0.54, "LAK": 0.56, "HSE06": 0.6}}, {"nucleus": "¹¹⁵In of atom 19", "is": "a metal with a share of the trapped electrons", "neighbours": "O at 2.12, 2.20 and 2.26 Å; nearest metal Ga at 2.88 Å", "from_the_defect_Å": 1.81, "in_the_perfect_film": "O at 2.06, 2.10, 2.12, 2.16, 2.23 and 2.37 Å; nearest metal Ga at 2.99 Å", "moved_from_there_Å": 0.47, "s_electrons_gained_in_r²SCAN": 0.19, "in_the_perfect_film_in_r²SCAN": {"C_Q_MHz": -186, "η": 0.69}, "C_Q_MHz": {"r²SCAN": -339, "LAK": -355, "HSE06": -364}, "η": {"r²SCAN": 0.78, "LAK": 0.72, "HSE06": 0.75}}], "other_atoms_within_4_Å": {"columns": "the atom (and its neighbours), its distance from the defect in Å, C_Q in MHz in the perfect film in r²SCAN, the same here in r²SCAN, LAK and HSE06, and η here in r²SCAN", "rows": ["Ga 50 (5 O) 1.85 -9.4 13.2 13.8 13.5 0.84", "In 47 (5 O, was 6 O) 2.09 214 255 250 267 0.94", "O 152 (Ga3, was InGa2) 2.16 4.78 5.53 5.12 5.78 0.27", "Ga 60 (5 O) 2.29 15.0 16.7 16.9 17.2 0.85", "O 178 (In3Ga) 2.34 1.82 3.81 3.65 3.85 0.62", "O 111 (In3Ga) 2.59 -1.88 4.07 3.80 4.15 0.69", "O 116 (In3) 2.85 4.99 4.98 4.62 5.24 0.14", "O 123 (InGa2, was In2Ga2) 2.91 -2.24 -3.63 -3.44 -3.78 0.73", "O 161 (In2Ga2, was InGa2) 3.20 3.72 2.09 1.89 2.24 0.37", "O 104 (In3Ga) 3.22 2.09 2.20 2.08 2.31 0.40", "O 87 (In3Ga) 3.25 2.32 2.43 2.41 2.50 0.56", "O 98 (In2Ga) 3.42 5.23 5.60 5.22 5.86 0.13", "O 150 (In2Ga) 3.61 4.84 4.73 4.34 4.98 0.57", "O 162 (In2Ga2) 3.61 3.10 3.81 3.66 3.96 0.98", "Ga 53 (5 O) 3.74 14.6 15.6 15.6 16.1 0.89", "Ga 62 (5 O) 3.76 11.3 10.8 11.2 11.3 0.93", "O 171 (In2Ga) 3.78 2.11 4.07 3.72 4.26 0.47", "Ga 70 (4 O) 3.86 23.0 15.8 16.0 16.7 0.16", "In 8 (5 O, was 6 O) 3.92 276 371 366 388 0.45", "In 46 (7 O, was 6 O) 3.96 -149 -174 -174 -184 0.83"]}, "run_times": ["r²SCAN ground state, with core levels and field gradients, in VASP, 2 runs (179 to 180 atoms): 813 to 1,107 s each on 16 vCPUs (AMD EPYC).", "LAK ground state, with core levels and field gradients, in VASP (179 atoms): 1,154 s on 16 vCPUs (AMD EPYC).", "HSE06 ground state, with core levels and field gradients, in VASP (179 atoms): 3,838 s on 16 vCPUs (Intel Xeon)."]}